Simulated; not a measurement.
{"formula": "Tl3VSe2S2", "space_group": "Fmm2", "property": "orbital make-up of the electronic states", "method": {"name": "r²SCAN+rVV10, with Löwdin's projections of the states", "program": "our DFT code", "known_error": "In our tests on 61 crystals, our DFT code and VASP agreed within 0.05 eV on a centre and 1 point on a share nine times in ten, but another choice of orbitals often changes a share by 10 to 60% of itself, and typically moves a centre by 0.1 eV, or by 0.3 for an early metal's d and 0.7 for a metal's p."}, "notes": ["Our DFT code projects the states on free atoms' orbitals, made orthogonal by Löwdin's method, and our own script averages over energy, so counts and shares are approximate.", "A shell's centre is the mean energy of the middle 80% of its filled states, over all its element's atoms, and its marks are the means around their 10% and 90% points. Its count includes its share of the bonds, so a formally empty shell has one too.", "Energies are from the valence-band top, and states are counted down to −17 eV. A shell may have gaps between its marks, so its centre is a mean and needn't be a level. Weight in a distant band can pull a mark far out, and the centre too.", "The shares of the highest filled and the lowest empty state are means over any states that are degenerate with them. Those within 0.3 eV can differ, since a flatter band nearby can outweigh that state.", "The rest of the states lies in shells that aren't named, such as most elements' outer s, or in no orbital, as between the atoms. Most metals' empty p shells aren't projected on, so their neighbours' counts and shares take in part of that weight.", "These states are calculated without spin–orbit coupling, which would split Se 4p and Tl 6p.", "The remaining notes are on the crystal's structure and ground state.", "The gap in r²SCAN+rVV10 is typically 20 to 30% too narrow, by our tests."], "structure": {"cell": {"a": 10.512, "b": 11.012, "c": 7.649}, "sites": [["Tl", "4a", 0, 0, 0], ["Tl", "8b", 0.25, 0.25, 0.0477], ["V", "4a", 0, 0, 0.5108], ["Se", "8c", 0, 0.1714, 0.341], ["S", "8d", 0.1653, 0, 0.6747]], "relaxed_in": "r²SCAN+rVV10", "starting_structure": "a calculated one from the Materials Project"}, "values": {"filled_shells": {"Tl 6s": {"electrons_per_atom": 1.8, "centre_eV": -4.12, "lower_mark_eV": -5.7, "upper_mark_eV": -0.7}, "Tl 6p": {"electrons_per_atom": 1.0, "centre_eV": null, "lower_mark_eV": null, "upper_mark_eV": -1.2}, "V 3d": {"electrons_per_atom": 3.7, "centre_eV": -2.03, "lower_mark_eV": -5.4, "upper_mark_eV": -0.7}, "Se 4p": {"electrons_per_atom": 4.4, "centre_eV": -1.77, "lower_mark_eV": -3.9, "upper_mark_eV": -0.5}, "S 3p": {"electrons_per_atom": 4.5, "centre_eV": -2.13, "lower_mark_eV": -4.1, "upper_mark_eV": -0.8}}, "shares_within_0.3_eV_of_the_valence_band_top_percent": {"Se 4p": 57, "Tl 6s": 15, "V 3d": 13, "S 3p": 11, "Tl 6p": 2, "the rest": 2}, "shares_within_0.3_eV_of_the_conduction_band_bottom_percent": {"V 3d": 68, "Tl 6p": 10, "Se 4p": 9, "S 3p": 9, "Tl 6s": 1, "the rest": 3}, "shares_of_the_highest_filled_state_percent": {"Se 4p": 65, "Tl 6s": 19, "S 3p": 8, "V 3d": 5, "Tl 6p": 1, "the rest": 2}, "shares_of_the_lowest_empty_state_percent": {"V 3d": 71, "Tl 6p": 14, "Se 4p": 10, "S 3p": 4, "the rest": 2}}, "ground_state": {"method": "r²SCAN+rVV10", "program": "our DFT code", "energy_above_hull_meV_per_atom": 0, "magnetic_order": "none"}, "notes_on_the_results": {"notes": ["Part of Tl 6p lies far down, among the s bands, which pull its lower mark down to −12.2 eV, and can pull its centre too, which comes out at −4.24 eV, so neither is given as a value."]}, "run_times": {"this_property": ["Our DFT code, r²SCAN+rVV10 single point with density of states (8 atoms, 5×5×5 k-mesh, 11×11×11 k-mesh for the density of states): 20 s on 16 vCPUs (AMD EPYC)."]}}